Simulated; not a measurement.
{"formula": "HoB2", "space_group": "P6/mmm", "property": "phonon-limited electrical resistivity", "method": {"name": "Harmonic phonons and their coupling to the electrons by linear response in r²SCAN, without spin–orbit coupling, and then the Boltzmann equation, whose result our own script scales to the converged plasma energy", "program": "our DFT code", "known_error": "In our tests it gave 0.35 to 1.6 times the measured resistivities of 37 compounds, and typically 0.85 times, but no crystal in those tests has 4f moments."}, "notes": ["The mesh of phonons stands for a supercell 13 Å wide. The electrons' smearing of 0.4 eV, with which the phonons were calculated, can hide a weak charge-density wave. For the sums over the Fermi surface, the phonons and their coupling were interpolated onto a much denser mesh.", "The resistivity that is given without an axis is the inverse of the conductivity's mean over directions, the mean free path is a mean too, and the plasma energy a root mean square.", "The wire is a square one along the best of three directions at right angles, whose walls scatter every electron diffusely. Wires in other directions may differ: in our two tests on cubic metals, they gave up to 7% more in NiAl, and about twice as much in ReO₃.", "The mean free path isn't scaled to the converged plasma energy, and its convergence with the mesh for the Fermi surface wasn't checked. With an eighth of the points on the mesh for the Fermi surface, the resistivity comes out within 1%, and the wire's differs by under 1%. The full mesh's density of states is within 3% of the converged one. The phonons' own mesh wasn't refined.", "The 4f moments of Ho, which would scatter the carriers too, are left out.", "In our tests on 20 superconductors, λ in r²SCAN was typically 1.5 times the value inferred from experiment.", "The remaining notes are on the crystal's structure and ground state.", "Ho is calculated as trivalent, with its 4f electrons held in the core, so their moment and levels are left out. Its PAW file is pslibrary's, regenerated with an added f projector that was set by agreement with VASP."], "values": {"resistivity_300K_microohm_cm": 14, "resistivity_by_axis_300K_microohm_cm": {"a": 14, "c": 15}, "resistivity_rise_300K_percent_per_K": 0.47, "resistivity_77K_microohm_cm": 1.4, "resistivity_of_8nm_wire_along_best_of_three_axes_300K_microohm_cm": 26, "current_weighted_mean_free_path_300K_nm": 9.6, "drude_lifetime_300K_fs": 12, "electronic_thermal_conductivity_by_wiedemann_franz_300K_W_per_m_K": 52, "plasma_energy_eV": 5.4, "plasma_energy_by_axis_eV": {"a": 5.6, "c": 5.1}, "root_mean_square_fermi_speed_1e6_m_per_s": 0.69, "states_of_both_spins_at_fermi_level_per_eV_per_atom": 0.28, "electron_phonon_coupling_lambda": 0.43, "transport_electron_phonon_coupling": 0.48, "phonon_energy_below_which_half_of_the_transport_coupling_lies_meV": 46, "phonon_energy_below_which_half_of_the_resistivity_at_77K_lies_meV": 16}, "structure": {"cell": {"a": 3.278, "c": 3.828}, "sites": [["Ho", "1a", 0, 0, 0], ["B", "2d", "1/3", "2/3", 0.5]], "relaxed_in": "r²SCAN", "starting_structure": "a measured one from the Crystallography Open Database"}, "ground_state": {"method": "r²SCAN", "program": "our DFT code", "energy_above_hull_meV_per_atom": 0, "magnetic_order_without_4f_moments": "none"}, "notes_on_the_results": {"notes": ["In μΩ cm, the resistivity is 1207 times the transport coupling, λ_tr, over the square of the plasma energy in eV, times 0.78 for how fully 300 K excites the phonons, and times 0.90 for the rest: the current favours the states that scatter least, and the bands change within kT of the Fermi level. The rise with temperature and the value at 77 K are by Ziman's formula, which at 77 K lay 10 to 80% above the full Boltzmann equation in our tests."]}, "run_times": {"this_property": ["Our DFT code, r²SCAN single point (3 atoms, 294 k-points): 10 s on 4 vCPUs (Intel Xeon).", "Our DFT code, r²SCAN relaxation, 2 runs (3 atoms, 5 steps): 9 s (1,210 k-points) and 21 s (6,800 k-points) on 4 vCPUs (Intel Xeon).", "Our DFT code, r²SCAN DFPT electron–phonon coupling with its ground state, Boltzmann resistivity and Eliashberg equations (3 atoms, 12×12×12 k-mesh, 4×4×4 q-mesh, 30×30×30 fine k- and q-mesh): 4.8 min on 16 vCPUs (Intel Xeon).", "Together these used 80 vCPU-minutes."]}}